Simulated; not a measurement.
{"molecule": "IrHF3", "what": "How trifluorohydridoiridium ionises, takes up an electron and breaks into ions, in the gas", "formula": "HF3Ir", "about": "Each species is calculated as one molecule in vacuum, in its lowest form found. Molecules are chosen to fill series, and some have never been made.", "series": ["The ions of MHF3, in the gas", "The ions of IrF3X, in the gas", "The ions of IrH₄₋ₙFₙ, in the gas", "The ions of IrHFₙ, in the gas", "Ions by the loss of H from MHF3, in the gas", "Ions by the loss of X from IrF3X, in the gas", "Ions by the loss of H from IrHFₙ, in the gas", "Ions by the loss of F from MHF3, in the gas", "Ions by the loss of F from IrF3X, in the gas", "Ions by the loss of F from IrH₄₋ₙFₙ, in the gas", "Ions by the loss of F from IrHFₙ, in the gas"], "method": {"program": "PySCF 2.15.1, with density fitting. Our own code converges most of its orbitals, by direct minimisation, moves the atoms, and does some of its sums in a faster order.", "structures": "Relaxed in ωB97X-D3(BJ) and def2-TZVP (def2-SVP on C and H past 12 atoms), with core potentials beyond Kr, and with diffuse s and p functions for an anion. Differences of its forces gave the harmonic vibrations. Hirshfeld's charges and spins rest on spherical, spin-restricted Hartree–Fock atoms in their ground configurations, with fractional fillings.", "search": "A neutral's shapes, conformers and spins were searched with the learned potential OrbMol-v2, and then with DFT. Each ion was relaxed in its likely spins, first in def2-SVP, from the neutral's structure, from forms that the potential proposed and, with up to 8 atoms, from stretched and bent ones. It's the lowest form that any start reached, even if its bonds changed. Other isomers weren't searched for, and may lie lower.", "energies": "Differences of single points on those structures, with all electrons and scalar relativity (X2C), in x2c-TZVPPall with diffuse s, p and d functions (on H, x2c-TZVPall with a diffuse s). Each electronic state is the lowest found in ωB97X-D3(BJ), and the other methods start from it. Open shells are unrestricted, and so is a singlet where that was found to lower it. The main method is ωB97M-V, whose VV10 term is added after convergence, and B2GP-PLYP is a double hybrid. Each species has the spin that is lowest in ωB97M-V, unless all three other functionals put another lower. PBE0, and r²SCAN more so, tend to spread a hole or an extra electron too widely, which makes such ions too stable. An anion counts only if it holds its electron, in ωB97M-V and at its own structure, since the energy of one that doesn't depends on the basis.", "CCSD(T)": "On BHandHLYP's determinant of the same state, in x2c-QZVPPall with diffuse s to f functions (on H, x2c-TZVPPall with diffuse s and p). The empty orbitals are cut to the natural ones with fillings over about 10⁻⁴, and MP2 adds the rest. The valence is correlated, with the outer core of groups 1 to 12 and the filled d shell of groups 13 and 14. It isn't extrapolated to a complete basis.", "shared_terms": "Every method's value includes the same spin–orbit shift, from two-component X2C with Boettger's screening, in a split-valence basis, with 30% exact and 70% non-collinear Slater exchange, whose spin part is scaled where a transition metal's spin would otherwise change. In tests that scaling itself lowered a state by up to 0.14 eV (2% of an ionisation energy), and which states had it isn't recorded. The shift can also miss much of a degenerate level's lowering, which matters most in small radicals of heavy metals. Adiabatic values and thresholds are for 0 K, with the same unscaled zero-point energies. Vertical ones have none. An affinity is positive where the anion lies below the neutral.", "neutrals_whose_search_was_refined_in_PBE0-D3(BJ)_in_dft": ["IrF3", "IrHF2"]}, "checks_against_measurements": ["On 24 measured vertical ionisation energies of transition metals' compounds (d⁰ and d¹⁰ halides and oxides, metallocenes and two carbonyls), ωB97M-V is off by a mean of 0.22 eV (2.3%), which passes the limit of 5% that was set beforehand, as do its trends. It had no case like this one, so this counts as unchecked.", "On 23 measured adiabatic ionisation energies of transition metals' compounds (small oxides, carbonyls, Cp compounds and three monofluorides), ωB97M-V is off by a mean of 0.22 eV (2.9%), which passes the limit of 5% that was set beforehand, as do its trends. It had no case like this one, so this counts as unchecked.", "On 36 measured adiabatic electron affinities of transition metals' compounds (mostly oxides and carbonyls, with only two halides), ωB97M-V is off by a mean of 0.20 eV (9.8%), which passes the limit of 12% that was set beforehand, as do its trends. It had no case like this one, so this counts as unchecked.", "On 14 measured vertical detachment energies (two thirds of them of metal halides' closed-shell anions), ωB97M-V is off by a mean of 0.13 eV (2.7%), but that is too few to judge. It gave no value for 1 more. Its mean signed error is -2.0%, and its largest is 0.22 eV. Its differences between related molecules are 17% off, and 5 of the 5 that are clearly not zero have the right sign. The other methods' mean errors are PBE0-D3(BJ) 11.1% on 14, r²SCAN-D4 15.0% on 14, B2GP-PLYP-D3(BJ) 5.4% on 14, CCSD(T) 1.2% on 14.", "On 16 measured thresholds of dissociative ionisation (of halomethanes, three hydrides and three carbonyls), ωB97M-V is off by a mean of 0.25 eV (2.1%), which passes the limit of 3% that was set beforehand, as do its trends. It had no case like this one, so this counts as unchecked.", "Vertical affinities and the other thresholds have no check of their own."], "check_of_the_search": "120 of these molecules, of up to 25 atoms, were drawn at random and calculated again from other starts, with twice the search. Of 63 main-group ones, 59 kept their ionisation energies and adiabatic affinity within 0.05 eV (about 0.5% of an ionisation energy), and in 1 a value changed by over 0.2 eV or only one search found the ion. Of 57 with a transition metal, 54 kept their ionisation energies and adiabatic affinity within 0.05 eV (about 0.5% of an ionisation energy), and in none a value changed by over 0.2 eV or only one search found the ion.", "check_in_a_second_code": "Psi4 1.11 repeated ωB97M-V's single points for 56 small molecules drawn at random, from its own first guess and with no search for the electronic state. Of 99 adiabatic ionisation energies and affinities, 88 agree within 0.02 eV (about 0.2% of an ionisation energy, or 1% of an affinity), and 9 differ by over 0.1 eV. In 8 of those Psi4's total energies are the higher, as they would be if it stopped in a higher state. The median difference is 0.3 meV. ", "doubts": ["Some of these results are doubtful; see the notes after them."], "ionisation": {"vertical_ionisation_energy": {"eV": {"ωB97M-V": 10.96, "PBE0-D3(BJ)": 10.8, "r²SCAN-D4": 10.46, "B2GP-PLYP-D3(BJ)": 10.81, "CCSD(T)": 10.84}, "agreement": "They agree on its sign, and span 0.50 eV (5% of ωB97M-V's).", "of_which_eV": {"spin–orbit": -0.18}}, "adiabatic_ionisation_energy": {"eV": {"ωB97M-V": 10.25, "PBE0-D3(BJ)": 10.14, "r²SCAN-D4": 9.97, "B2GP-PLYP-D3(BJ)": 10.11, "CCSD(T)": 10.18}, "agreement": "They agree on its sign, and span 0.28 eV (3% of ωB97M-V's).", "of_which_eV": {"zero-point": 0.05, "spin–orbit": -0.01}}, "the_ion's_relaxation_from_the_neutral's_structure_in_ωB97M-V_eV": -0.92, "the_orbital_that_is_emptied_in_ωB97M-V": {"percent_on": {"Ir 5d": 63, "F 2p": 31}, "rms_radius_Å": 1.4, "note": "One of the two states is a broken-symmetry singlet, which can make this orbital too local.", "without_that_electron_it_is_a": "singlet"}}, "attachment": {"vertical_electron_affinity": {"eV": {"ωB97M-V": 2.49, "PBE0-D3(BJ)": 2.32, "r²SCAN-D4": 2.09, "B2GP-PLYP-D3(BJ)": 2.45, "CCSD(T)": 2.52}, "agreement": "They agree on its sign, and span 0.43 eV (17% of ωB97M-V's).", "of_which_eV": {"spin–orbit": 0.01}}, "adiabatic_electron_affinity": {"eV": {"ωB97M-V": 3.78, "PBE0-D3(BJ)": 3.66, "r²SCAN-D4": 3.61, "B2GP-PLYP-D3(BJ)": 3.76, "CCSD(T)": 3.86}, "agreement": "They agree on its sign, and span 0.25 eV (7% of ωB97M-V's).", "of_which_eV": {"zero-point": 0.01, "spin–orbit": 0.03}}, "anion's_vertical_detachment_energy": {"eV": {"ωB97M-V": 4.46, "PBE0-D3(BJ)": 4.29, "r²SCAN-D4": 4.01, "B2GP-PLYP-D3(BJ)": 4.47, "CCSD(T)": 4.52}, "agreement": "They agree on its sign, and span 0.51 eV (11% of ωB97M-V's).", "of_which_eV": {"spin–orbit": 0.03}}, "the_ion's_relaxation_from_the_neutral's_structure_in_ωB97M-V_eV": -1.25, "the_extra_electron's_orbital_in_the_relaxed_anion_in_ωB97M-V": {"percent_on": {"Ir 5d": 82, "F 2p": 17}, "rms_radius_Å": 1.2, "without_that_electron_it_is_a": "quartet"}}, "breaking": {"a_threshold_is": "The least energy that an electron has to bring, for two parts at rest in their lowest forms. An ion can appear later than that, since no barrier or rate of breaking is calculated, and attachment happens only at the molecule's resonances, which aren't calculated either. A negative threshold means that the step gives out energy. To break a bond into neutrals or an ion pair, an electron usually has to excite the molecule first, which can take several eV more than the energy given. Only the breaks that are listed were calculated, and another, such as one within a ligand or the loss of H2 or HX, may need less.", "breaks": [{"parts": [{"species": "IrF3", "name": "iridium trifluoride", "spins": {"IrF3": "triplet", "IrF3⁺": "doublet", "IrF3⁻": "quartet"}, "in_ωB97M-V_eV": {"adiabatic ionisation energy": 10.84, "adiabatic electron affinity": 2.95}}, {"species": "H", "name": "hydrogen atom", "spins": {"H": "doublet", "H⁺": "singlet", "H⁻": "singlet"}, "in_ωB97M-V_eV": {"adiabatic ionisation energy": 13.45, "adiabatic electron affinity": 0.76}}], "thresholds": [{"bond dissociation energy at 0 K": "IrHF3 → IrF3 + H", "eV": {"ωB97M-V": 2.46, "PBE0-D3(BJ)": 2.44, "r²SCAN-D4": 2.55, "B2GP-PLYP-D3(BJ)": 2.45, "CCSD(T)": 2.49}, "agreement": "They agree on its sign, and span 0.11 eV (4% of ωB97M-V's).", "of_which_eV": {"zero-point": -0.22, "spin–orbit": -0.12}}, {"dissociative ionisation": "e⁻ + IrHF3 → IrF3⁺ + H + 2 e⁻", "eV": {"ωB97M-V": 13.29, "PBE0-D3(BJ)": 13.18, "r²SCAN-D4": 13.18, "B2GP-PLYP-D3(BJ)": 13.19, "CCSD(T)": 13.32}, "agreement": "They agree on its sign, and span 0.14 eV (1% of ωB97M-V's).", "of_which_eV": {"zero-point": -0.2, "spin–orbit": -0.36}, "dissociation_energy_of_IrHF3⁺_into_these_in_ωB97M-V_eV": 3.04}, {"dissociative ionisation": "e⁻ + IrHF3 → IrF3 + H⁺ + 2 e⁻", "eV": {"ωB97M-V": 15.91, "PBE0-D3(BJ)": 16.08, "r²SCAN-D4": 16.15, "B2GP-PLYP-D3(BJ)": 16.03, "CCSD(T)": 16.09}, "agreement": "They agree on its sign, and span 0.24 eV (2% of ωB97M-V's).", "of_which_eV": {"zero-point": -0.22, "spin–orbit": -0.12}, "dissociation_energy_of_IrHF3⁺_into_these_in_ωB97M-V_eV": 5.65}, {"dissociative attachment": "e⁻ + IrHF3 → IrF3⁻ + H", "eV": {"ωB97M-V": -0.49, "PBE0-D3(BJ)": -0.39, "r²SCAN-D4": -0.23, "B2GP-PLYP-D3(BJ)": -0.5, "CCSD(T)": -0.52}, "agreement": "They agree on its sign, and span 0.29 eV (59% of ωB97M-V's).", "of_which_eV": {"zero-point": -0.26, "spin–orbit": -0.06}, "dissociation_energy_of_IrHF3⁻_into_these_in_ωB97M-V_eV": 3.29}, {"dissociative attachment": "e⁻ + IrHF3 → IrF3 + H⁻", "eV": {"ωB97M-V": 1.69, "PBE0-D3(BJ)": 1.86, "r²SCAN-D4": 1.87, "B2GP-PLYP-D3(BJ)": 1.94, "CCSD(T)": 1.77}, "agreement": "They agree on its sign, and span 0.25 eV (15% of ωB97M-V's).", "of_which_eV": {"zero-point": -0.22, "spin–orbit": -0.12}, "dissociation_energy_of_IrHF3⁻_into_these_in_ωB97M-V_eV": 5.48}, {"ion pair": "e⁻ + IrHF3 → IrF3⁺ + H⁻ + e⁻", "eV": {"ωB97M-V": 12.53, "PBE0-D3(BJ)": 12.6, "r²SCAN-D4": 12.5, "B2GP-PLYP-D3(BJ)": 12.68, "CCSD(T)": 12.6}, "agreement": "They agree on its sign, and span 0.18 eV (1% of ωB97M-V's).", "of_which_eV": {"zero-point": -0.2, "spin–orbit": -0.36}}]}, {"parts": [{"species": "IrHF2", "name": "difluorohydridoiridium", "spins": {"IrHF2": "triplet", "IrHF2⁺": "quartet", "IrHF2⁻": "doublet"}, "in_ωB97M-V_eV": {"adiabatic ionisation energy": 10.42, "adiabatic electron affinity": 2.43}}, {"species": "F", "name": "fluorine atom", "spins": {"F": "doublet", "F⁺": "triplet", "F⁻": "singlet"}, "in_ωB97M-V_eV": {"adiabatic ionisation energy": 17.43, "adiabatic electron affinity": 3.34}}], "thresholds": [{"bond dissociation energy at 0 K": "IrHF3 → IrHF2 + F", "eV": {"ωB97M-V": 2.82, "PBE0-D3(BJ)": 2.8, "r²SCAN-D4": 3.03, "B2GP-PLYP-D3(BJ)": 2.77, "CCSD(T)": 2.74}, "agreement": "They agree on its sign, and span 0.29 eV (10% of ωB97M-V's).", "of_which_eV": {"zero-point": -0.08, "spin–orbit": 0.03}}, {"dissociative ionisation": "e⁻ + IrHF3 → IrHF2⁺ + F + 2 e⁻", "eV": {"ωB97M-V": 13.25, "PBE0-D3(BJ)": 13.09, "r²SCAN-D4": 13.22, "B2GP-PLYP-D3(BJ)": 13.18, "CCSD(T)": 13.19}, "agreement": "They agree on its sign, and span 0.16 eV (1% of ωB97M-V's).", "of_which_eV": {"zero-point": -0.07, "spin–orbit": 0.05}, "dissociation_energy_of_IrHF3⁺_into_these_in_ωB97M-V_eV": 2.99}, {"dissociative ionisation": "e⁻ + IrHF3 → IrHF2 + F⁺ + 2 e⁻", "eV": {"ωB97M-V": 20.25, "PBE0-D3(BJ)": 20.23, "r²SCAN-D4": 20.55, "B2GP-PLYP-D3(BJ)": 20.14, "CCSD(T)": 20.06}, "agreement": "They agree on its sign, and span 0.49 eV (2% of ωB97M-V's).", "of_which_eV": {"zero-point": -0.08, "spin–orbit": 0.03}, "dissociation_energy_of_IrHF3⁺_into_these_in_ωB97M-V_eV": 10.0}, {"dissociative attachment": "e⁻ + IrHF3 → IrHF2⁻ + F", "eV": {"ωB97M-V": 0.39, "PBE0-D3(BJ)": 0.49, "r²SCAN-D4": 0.83, "B2GP-PLYP-D3(BJ)": 0.34, "CCSD(T)": 0.29}, "agreement": "They agree on its sign, and span 0.54 eV (138% of ωB97M-V's).", "of_which_eV": {"zero-point": -0.12, "spin–orbit": 0.07}, "dissociation_energy_of_IrHF3⁻_into_these_in_ωB97M-V_eV": 4.18}, {"dissociative attachment": "e⁻ + IrHF3 → IrHF2 + F⁻", "eV": {"ωB97M-V": -0.51, "PBE0-D3(BJ)": -0.42, "r²SCAN-D4": -0.26, "B2GP-PLYP-D3(BJ)": -0.58, "CCSD(T)": -0.61}, "agreement": "They agree on its sign, and span 0.35 eV (69% of ωB97M-V's).", "of_which_eV": {"zero-point": -0.08, "spin–orbit": 0.03}, "dissociation_energy_of_IrHF3⁻_into_these_in_ωB97M-V_eV": 3.27}, {"ion pair": "e⁻ + IrHF3 → IrHF2⁺ + F⁻ + e⁻", "eV": {"ωB97M-V": 9.91, "PBE0-D3(BJ)": 9.87, "r²SCAN-D4": 9.94, "B2GP-PLYP-D3(BJ)": 9.83, "CCSD(T)": 9.84}, "agreement": "They agree on its sign, and span 0.11 eV (1% of ωB97M-V's).", "of_which_eV": {"zero-point": -0.07, "spin–orbit": 0.05}}]}], "notes": ["In ωB97M-V the lowest dissociative ionisation here is e⁻ + IrHF3 → IrHF2⁺ + F + 2 e⁻, at 13.25 eV. Another is lower in r²SCAN-D4.", "In ωB97M-V the lowest dissociative attachment here is e⁻ + IrHF3 → IrHF2 + F⁻, at -0.51 eV. It's the lowest in the other methods too."]}, "structures": [{"species": "IrHF3", "spin": "doublet", "⟨S²⟩_in_ωB97M-V": 0.75, "spins_relaxed": ["doublet", "quartet", "sextet"], "electronic_energies_of_other_low_spins_over_this_one_eV": {"quartet": {"ωB97M-V": 0.23, "PBE0-D3(BJ)": 0.15, "r²SCAN-D4": -0.01, "B2GP-PLYP-D3(BJ)": 0.24}}, "starts_relaxed": {"by the learned potential": 30, "by DFT": 15}, "in_ωB97X-D3(BJ)": {"parts": [{"part": "Ir", "count": 1, "Hirshfeld_charge_e": 0.59, "Hirshfeld_spin": 0.75}, {"part": "H", "count": 1, "distances_Å": {"Ir–H": 1.518}, "Hirshfeld_charge_e": 0.05, "Hirshfeld_spin": 0.0}, {"part": "F", "count": 2, "distances_Å": {"Ir–F": 1.862}, "Hirshfeld_charge_e": -0.21, "Hirshfeld_spin": 0.1}, {"part": "F", "count": 1, "distances_Å": {"Ir–F": 1.877}, "Hirshfeld_charge_e": -0.23, "Hirshfeld_spin": 0.05}], "angles_degrees": {"F–Ir–F": [89, 135], "F–Ir–H": [90, 96]}, "zero_point_energy_eV": 0.384, "harmonic_wavenumbers_cm⁻¹": "59 199 236 528 629 654 659 710 2527", "atoms_Å": "Ir 0.000 0.000 0.000; H 0.619 -0.997 -0.963; F 1.308 1.311 -0.196; F 0.879 -0.616 1.522; F -1.691 -0.299 -0.758"}}, {"species": "IrHF3⁺", "spin": "singlet", "spins_relaxed": ["singlet", "triplet", "quintet"], "electronic_energies_of_other_low_spins_over_this_one_eV": {"triplet": {"ωB97M-V": 0.46, "PBE0-D3(BJ)": 0.38, "r²SCAN-D4": 0.31, "B2GP-PLYP-D3(BJ)": 0.5}}, "starts_relaxed": {"by the learned potential": 48, "by DFT": 20}, "in_ωB97X-D3(BJ)": {"parts": [{"part": "Ir", "count": 1, "Hirshfeld_charge_e": 0.95}, {"part": "H", "count": 1, "distances_Å": {"Ir–H": 1.521}, "Hirshfeld_charge_e": 0.14}, {"part": "F", "count": 3, "distances_Å": {"Ir–F": 1.782}, "Hirshfeld_charge_e": -0.03}], "angles_degrees": {"F–Ir–F": [120], "F–Ir–H": [93]}, "zero_point_energy_eV": 0.43, "harmonic_wavenumbers_cm⁻¹": "191 193 210 710 716 805 810 810 2484", "atoms_Å": "Ir 0.000 0.000 0.000; H -1.192 0.942 -0.062; F 0.392 0.231 -1.723; F 0.834 0.975 1.237; F -1.000 -1.387 0.502"}}, {"species": "IrHF3⁻", "spin": "triplet", "⟨S²⟩_in_ωB97M-V": 2.01, "spins_relaxed": ["singlet", "triplet", "quintet"], "starts_relaxed": {"by the learned potential": 48, "by DFT": 20}, "in_ωB97X-D3(BJ)": {"parts": [{"part": "Ir", "count": 1, "Hirshfeld_charge_e": 0.13, "Hirshfeld_spin": 1.62}, {"part": "H", "count": 1, "distances_Å": {"Ir–H": 1.605}, "Hirshfeld_charge_e": -0.12, "Hirshfeld_spin": 0.0}, {"part": "F", "count": 2, "distances_Å": {"Ir–F": 1.875}, "Hirshfeld_charge_e": -0.28, "Hirshfeld_spin": 0.16}, {"part": "F", "count": 1, "distances_Å": {"Ir–F": 2.024}, "Hirshfeld_charge_e": -0.44, "Hirshfeld_spin": 0.05}], "angles_degrees": {"F–Ir–F": [91, 178], "F–Ir–H": [89, 180]}, "zero_point_energy_eV": 0.37, "harmonic_wavenumbers_cm⁻¹": "178 180 230 477 625 629 683 780 2183", "atoms_Å": "Ir 0.000 0.000 0.000; H -0.075 0.043 -1.603; F 1.699 0.789 -0.084; F 0.094 -0.054 2.021; F -1.701 -0.788 0.033"}}], "notes_on_the_results": {"doubts": ["The spin–orbit shift, which is only rough for a transition metal's ions, is 0.36 eV for e⁻ + IrHF3 → IrF3⁺ + H⁻ + e⁻ (and over 0.3 eV for 1 more threshold).", "The methods disagree on the spin of IrF3⁺: the quartet is lower in PBE0-D3(BJ) and r²SCAN-D4, by up to 0.18 eV. The relaxed IrF3⁺ is taken as the doublet in every method.", "The doublet of IrF3⁻ lies too close to its quartet to be sure of its spin.", "In ωB97M-V, IrHF3⁺ at the neutral's structure is a mixture of spins (⟨S²⟩ is 0.52, against 0.00 for a pure singlet), and no energy is corrected for that."]}, "run_times": ["search over shapes, conformers and spins, with the learned potential OrbMol-v2 (5 atoms): 16 s on 4 vCPUs (AMD EPYC).", "ωB97X-D3(BJ) relaxations of a neutral species, with its vibrations, and its single points in four functionals and with spin–orbit coupling, and its ions at that structure, its Hartree–Fock orbitals and its dipole in small fields, in PySCF, 5 runs (1 to 5 atoms): 6 to 1,148 s each on 4 vCPUs (AMD EPYC).", "CCSD(T) in a quadruple-zeta basis, in PySCF, 12 runs (4 to 5 atoms): 130 to 949 s each on 16 vCPUs (AMD EPYC, Intel Xeon).", "search over the ions' shapes, conformers and spins, with the learned potential OrbMol-v2, 3 runs (4 to 5 atoms): 20 to 30 s each on 4 vCPUs (AMD EPYC).", "ωB97X-D3(BJ) relaxations of a cation, with its vibrations, and its single points in four functionals and with spin–orbit coupling, in PySCF, 5 runs (1 to 5 atoms): 4 to 1,074 s each on 4 vCPUs (AMD EPYC).", "ωB97X-D3(BJ) relaxations of an anion, with its vibrations, and its single points in four functionals and with spin–orbit coupling, in PySCF, 5 runs (1 to 5 atoms): 4 to 1,180 s each on 4 vCPUs (AMD EPYC, Intel Xeon).", "CCSD(T) in a quadruple-zeta basis, in PySCF, 6 runs (1 atoms): 4 to 8 s each on 4 vCPUs (AMD EPYC).", "CCSD(T) in a quadruple-zeta basis, in PySCF, 6 runs (4 atoms): 254 to 438 s each on 8 vCPUs (AMD EPYC, Intel Xeon).", "a repeat of two charges' ωB97M-V single points, for the orbital between them, in PySCF (5 atoms): 51 s on 4 vCPUs (AMD EPYC)."]}